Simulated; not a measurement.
{"formula": "Sr2RhIrO8", "space_group": "P-1", "property": "relaxed structure and formation energy", "method": {"name": "r²SCAN", "program": "our DFT code", "known_error": "On oxides and halides in our tests, it missed measured formation enthalpies by 0.07 eV per atom and volumes by 1% on average. Its competing phases and elements may have used one too. Put on one zero, their energies agreed within 0.13 meV per atom in nine of ten, but about one magnetic run in fifty ended in another state."}, "notes": ["A learned potential took the relaxation's first steps, and DFT finished it. No distortion of lower symmetry was looked for, except any that an order of spins or orbitals brings, so the crystal may be unstable against one.", "The values with spin–orbit coupling rest on a further run, with no atom moved and the spins started along c. All the others leave it out. In our tests on six compounds, our DFT code and VASP differed by 0.01 eV per atom on average in the coupling's effect on the formation energy.", "The hull is built from a list of measured and predicted phases of these elements, in the same method. Most of those were relaxed by a learned potential and then loosely by DFT, which in a few left the potential's cell as it was.", "In our tests the cohesive energies of 22 transition metals missed by 0.4 eV per atom on average, and a compound carries its elements' errors in proportion.", "A label such as O1 counts that element's sites, in the structure's order.", "The formation energy is relative to fcc Sr (ferromagnetic in r²SCAN, unlike the real metal; the moments lower that metal by about 8 meV per Sr atom), fcc Rh, fcc Ir and O₂ molecules.", "Our list of phases has no other structure of this formula, so none was compared.", "Its gap is called direct or indirect in the zone of the magnetic cell, which is twice as large as the crystal's primitive cell and folds its bands.", "Its two gaps alone don't show whether spin–orbit coupling has inverted the bands.", "The magnetic orders were compared without spin–orbit coupling, which is strong on Rh, and can change which is lowest.", "r²SCAN can choose the wrong magnetic order, or give one to a crystal that really has none."], "caution": "Some of these results are doubtful; see the notes after them.", "structure": {"cell": {"a": 5.22, "b": 6.097, "c": 6.138, "alpha": 76.14, "beta": 69.93, "gamma": 74.52}, "sites": [["Sr", "2i", 0.3813, 0.8225, 0.3391], ["Rh", "1a", 0, 0, 0], ["Ir", "1c", 0, 0.5, 0], ["O", "2i", 0.1938, 0.0307, 0.6788], ["O", "2i", 0.2121, 0.6789, 0.0684], ["O", "2i", 0.2127, 0.5301, 0.6992], ["O", "2i", 0.2273, 0.1881, 0.0557]], "relaxed_in": "r²SCAN", "before_relaxation": {"source": "a calculated one from the Alexandria database", "space_group": "P-1", "cell": {"a": 5.262, "b": 6.179, "c": 6.186, "alpha": 76.29, "beta": 70.24, "gamma": 74.77}, "sites": [["Sr", "2i", 0.3831, 0.8201, 0.3406], ["Rh", "1a", 0, 0, 0], ["Ir", "1c", 0, 0.5, 0], ["O", "2i", 0.1971, 0.0301, 0.677], ["O", "2i", 0.211, 0.6788, 0.0699], ["O", "2i", 0.2157, 0.53, 0.6964], ["O", "2i", 0.2282, 0.189, 0.057]]}}, "values": {"formation_energy_eV_per_atom": -1.528, "energy_above_hull_meV_per_atom": 93, "cohesive_energy_eV_per_atom": 4.77, "band_gap_eV": 0.13, "gap_is_direct": false, "least_direct_gap_eV": 0.23, "density_g_per_cm3": 5.7, "volume_Å3_per_atom": 14.54, "magnetic_order": "antiferromagnetic", "kind_of_order_is_decided_in_this_method": true, "net_moment_μB_per_formula_unit": 0.0, "formation_energy_with_spin_orbit_eV_per_atom": -1.54, "band_gap_with_spin_orbit_eV": 0.21, "dimensions_of_bonding": 3, "is_polar": false, "nearest_neighbours_Å": {"Ir–O": 1.79, "Rh–O": 1.87, "Sr–O": 2.47}, "neighbours": {"Sr": "8 O (7 at 2.47 to 2.61 and 1 at 2.93 Å)", "Rh": "6 O (2 at 1.87, 2 at 2.00 and 2 at 2.01 Å) [RhO₆ octahedron, angles 78 to 102°]", "Ir": "6 O (2 at 1.79, 2 at 1.94 and 2 at 1.98 Å) [IrO₆ octahedron, uneven bonds, angles 80 to 100°]", "O1": "1 Rh at 1.87 Å and 3 Sr (1 at 2.47, 1 at 2.56 and 1 at 2.93 Å)", "O2": "1 Ir at 1.94 Å, 1 Rh at 2.00 Å (Ir–O–Rh 101°) and 1 Sr at 2.53 Å", "O3": "1 Ir at 1.79 Å and 2 Sr at 2.54 and 2.58 Å", "O4": "1 Ir at 1.98 Å, 1 Rh at 2.01 Å (Ir–O–Rh 100°) and 2 Sr at 2.58 and 2.61 Å"}, "shortest_distances_of_other_pairs_Å": {"Rh–Ir": 3.05, "Sr–Rh": 3.17, "Sr–Ir": 3.55, "Sr–Sr": 3.91}, "lowest_mixture_of_other_formulas": [{"formula": "Sr7Ir4O19", "space_group": "C2/m", "share_of_atoms": 0.469, "formation_energy_eV_per_atom": -1.987, "structure_is_by_analogy": true}, {"formula": "RhO2", "space_group": "P4_2/mnm", "share_of_atoms": 0.25, "formation_energy_eV_per_atom": -0.956, "structure_is_from": "the Materials Project"}, {"formula": "Sr11Ir4O24", "space_group": "I4_1/a", "share_of_atoms": 0.203, "formation_energy_eV_per_atom": -2.206, "structure_is_by_analogy": true}, {"formula": "O2", "space_group": "C2/m", "share_of_atoms": 0.078, "formation_energy_eV_per_atom": -0.028, "structure_is_from": "the Materials Project"}], "energy_above_that_mixture_meV_per_atom": 93}, "notes_on_the_results": {"notes": ["Through its 8 O, Sr shares a face with 1 Rh, edges with 4 Sr, 1 Rh and 1 Ir, and corners with 2 Sr, 1 Rh and 3 Ir. Through its 6 O, Rh shares faces with 2 Sr, edges with 2 Sr and 2 Ir, and corners with 2 Sr. Through its 6 O, Ir shares edges with 2 Sr and 2 Rh, and corners with 6 Sr.", "Without a U, the gap in r²SCAN of a compound with moments on an open d shell can be several times too narrow."]}, "run_times": {"relaxation_and_ground_state": ["The learned potential PET-MAD, first guess at the structure, which DFT may not use (12 atoms): 11 s on 4 vCPUs (AMD EPYC).", "Our DFT code, r²SCAN single point, 2 runs (12 atoms): 12 s (120 k-points, light settings) and 30 s (60 k-points, spin-polarised) on 4 vCPUs (AMD EPYC).", "Our DFT code, r²SCAN single point, 15 runs (spin-polarised): from 12 s (24 atoms, 60 k-points, light settings) to 29 s (24 atoms, 72 k-points, light settings) on 16 vCPUs (AMD EPYC), summing to 4.5 min.", "Our DFT code, r²SCAN relaxation (12 atoms, 120 k-points, spin-polarised, 6 steps): 22 s on 16 vCPUs (AMD EPYC).", "Our DFT code, r²SCAN single point with band energies, 3 runs (24 atoms, spin-polarised): from 18 s (40 k-points, bands at 15 k-points) to 69 s (105 k-points, bands at 165 k-points) on 16 vCPUs (AMD EPYC), summing to 2.0 min.", "Our DFT code, r²SCAN+SOC single point with band energies, 2 runs (24 atoms, 40 k-points): 3.2 min (bands at 15 k-points) and 35 min (with a search for the band edges over many further k-points) on 16 vCPUs (AMD EPYC).", "Together these used 12 vCPU-hours."]}}